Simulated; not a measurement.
{"step": "CCO* → C2* + O*", "face": "Mo(110)", "about": "Part of a network of reactions for the thermal atomic layer deposition of Mo on itself. The slab was cut from the crystal at rev-vdW-DF2's lattice (a = 3.149 Å), and is 6.7 Å thick, with its lowest 50% of atoms held. In rev-vdW-DF2's tests of this slab with Cl, CO and an adatom, a finer k-mesh than the energies' moved an energy of adsorption by up to 0.03 eV (1.5%), a wider cell (where the site was the same) by 0.02 eV (0.8%), and more held layers by 0.02 eV (0.9%), where the percentages are of those energies' mean size. ", "method": "Plane-wave PAW DFT in our DFT code. rev-vdW-DF2 made the structures and vibrations, from starts that learned potentials proposed, and r²SCAN+rVV10, optB88-vdW and RPBE are single points on those structures. optB88-vdW is close kin to rev-vdW-DF2, so their agreement shows little, and RPBE has no dispersion, so it binds large fragments too weakly. A star marks what is adsorbed. Each fragment is alone in its cell on a clean face, where a film that grows is crowded and rough. Energies are electronic, with no zero-point energy unless they say so. The slab is Mo64, with its lowest 32 atoms held, in a cell of 1.12 nm² by 22.5 Å, with a dipole correction. Its k-mesh is 2×2 shifted for structures and 3×3 for energies, which are extrapolated from a Gaussian smearing of 0.2 eV. Each energy had a search for lower electronic states. rev-vdW-DF2's also tested for a magnet, and the other methods have spin only where it found one. Wavenumbers are with the slab held still, so by the reduced mass the stretch of a bond to one of its atoms is too low, by up to about half where that atom is much the lighter. Reactants and products are each at their lowest found, and apart, from runs that aren't among those timed here. Atoms count as bonded within 1.22 times the sum of their covalent radii plus 0.1 Å, and hollows of different stacking aren't told apart.", "search": "The learned potential PET-MAD began 18 scans and 40 guesses with the bonds half made, and refined the lowest, which it also tried at 24 other places. Another learned potential climbed from 32 copies of the lowest tops. DFT tried 1 of the lowest paths, and a lower one may exist. Moves between sites and conformers are taken to be faster than the step. One calculator jumped between all these structures, which is the likely cause of any warning on its trajectory's energy.", "known_errors": ["Against 15 barriers of small molecules on Ru, Rh, Ir and NiAl, derived from measurements (three are those of functionals that match molecular beams, one of them RPBE), the mean absolute error was 0.41 eV (46% of the mean size) in rev-vdW-DF2, 0.50 (55%) in r²SCAN+rVV10, 0.35 (39%) in optB88-vdW and 0.16 (18%) in RPBE. On average rev-vdW-DF2 put the 7 from the gas 0.56 eV (77%) too low, the 5 splittings on the surface 0.29 eV (31%) too low and the 3 recombinations 0.28 eV (22%) too high. In rev-vdW-DF2, 29 differences between them of over 0.2 eV (0.87 on average) were 58% off, and 86% had the right sign. So rev-vdW-DF2 missed our pass mark (0.2 eV and 25%, with differences under 50% off and 85% right in sign). RPBE met it. Trends between faces are barely tested. No measured case had a halogen, a precursor or a large ligand, or was on Mo or a silicide.", "No measured case had B, Si, P, a bare cluster or a C–C scission, and the error in an energy of formation grows with each atom.", "A random 162 steps were searched again on PET-MAD alone, about three times as hard and from another seed. In rev-vdW-DF2 its top was over 0.1 eV lower (about 14% of a typical barrier) in 24, and that much higher in 11. Only 10 of the lower ones were converged saddles that lead to the products, and those were at most 0.5 eV lower.", "As a test of the program alone, VASP made r²SCAN+rVV10 single points on the same structures for 1099 steps of smaller fragments without spin. Its barriers differed from our DFT code's by a mean 0.004 eV (0.6% of their mean size), and by at most 0.03."], "outcome": "The top is a saddle that was converged on DFT's forces, with a negative curvature along its mode. DFT relaxations from its two sides gave the structures before and after it. Those could stop at 0.05 eV/Å, so either may be a shelf and no true minimum.", "top_above_the_reactants_eV": {"rev-vdW-DF2": 0.53, "r²SCAN+rVV10": 0.51, "optB88-vdW": 0.52, "RPBE": 0.72, "range": "0.21 eV, 37% of their mean size (0.02 eV without RPBE)"}, "reaction_energy_eV": {"rev-vdW-DF2": -2.17, "r²SCAN+rVV10": -2.36, "optB88-vdW": -2.22, "RPBE": -1.98, "range": "0.38 eV, 17% of their mean size (0.19 eV without RPBE)", "signs": "agree"}, "rates": {"about": "By transition-state theory, at kT/h over the highest in free energy of the top and the two sides, with no tunnelling, diffusion or count of equivalent paths. Where two fragments meet, a constant is per site, and is to be multiplied by both coverages. The adsorbate's atoms vibrate harmonically on a rigid slab, with imaginary modes and those under 50 cm⁻¹ raised to that, which understates the entropy of what is loosely bound.", "°C": [200, 300, 400], "forward": {"rev-vdW-DF2_zero_point_change_to_the_top_eV": -0.04, "rev-vdW-DF2_prefactor_over_the_top_at_300_°C_per_s": "4.3e+12", "log10_rate_constant_per_s": {"rev-vdW-DF2": [7.4, 8.3, 9.0], "r²SCAN+rVV10": [7.7, 8.5, 9.2], "optB88-vdW": [7.5, 8.4, 9.1], "RPBE": [5.4, 6.7, 7.6], "range": [2.3, 1.8, 1.6], "range_without_RPBE": [0.3, 0.2, 0.2]}}, "backward": {"rev-vdW-DF2_zero_point_change_to_the_top_eV": -0.04, "rev-vdW-DF2_prefactor_over_the_top_at_300_°C_per_s": "1.4e+13", "log10_rate_constant_per_s": {"rev-vdW-DF2": [-15.2, -10.2, -6.7], "r²SCAN+rVV10": [-17.0, -11.7, -8.0], "optB88-vdW": [-15.7, -10.6, -7.0], "RPBE": [-15.2, -10.2, -6.7], "range": [1.8, 1.5, 1.3], "range_without_RPBE": [1.8, 1.5, 1.3]}}}, "in_rev-vdW-DF2": {"apart": {"CCO*": "C to 3 Mo (×2); O to 1 Mo", "C2*": "C to 3 Mo (×2)", "O*": "O to 3 Mo"}, "along_the_path": {"before": {"eV_against_the_top_on_the_structures_mesh": -0.36, "parting_C2–O3_Å": 1.33, "bonded": "C to 3 Mo (×2); O to 2 Mo"}, "top": {"eV_against_the_top_on_the_structures_mesh": 0.0, "parting_C2–O3_Å": 1.58, "bonded": "C to 3 Mo (×2); O to 3 Mo"}, "after": {"eV_against_the_top_on_the_structures_mesh": -1.53, "parting_C2–O3_Å": 2.47, "bonded": "C to 3 Mo (×2); O to 3 Mo"}}, "at_the_top": {"bonds_to_the_slab_Å": {"C1–Mo(s)": [2.08, 2.18, 2.19], "C2–Mo(s)": [2.12, 2.23, 2.33], "O3–Mo(s)": [2.09, 2.28, 2.36]}, "own_bonds_Å": {"C1–C2": 1.38, "C2–O3": 1.58}, "bader_charge_e": -1.91, "bader_charges_e": {"C1": -0.72, "C2": -0.27, "O3": -0.92}, "work_function_eV": {"clean": 4.84, "with_it": 4.98}, "d_band_centre_of_the_bonded_atoms_when_clean_eV": -0.21, "largest_move_of_a_slab_atom_Å": 0.18, "wavenumbers_cm-1": "433i 161 308 381 430 462 510 590 1237", "structure_Å": "C1 0.00 0.00 1.36; C2 1.06 -0.88 1.43; O3 0.77 -2.43 1.52; Mo(s) -1.33 0.98 0.09; Mo(s) -0.51 -1.66 0.05; Mo(s) 1.48 0.96 0.06; Mo(s) 2.51 -1.69 0.10; Mo(s) 0.63 -4.19 0.08"}}, "run_times": ["a search for a fragment's poses with the learned potential PET-MAD (67 atoms): 355 s on 16 vCPUs (AMD EPYC).", "a search for a step's saddles with the learned potential PET-MAD (67 atoms): 272 s on 16 vCPUs (AMD EPYC).", "rev-vdW-DF2 search for a saddle and its ends in our DFT code, with the learned potential PET-MAD choosing the steps (67 atoms): 429 s on 16 vCPUs (AMD EPYC).", "rev-vdW-DF2 relaxation of a slab in our DFT code (64 atoms): 29 s on 16 vCPUs (AMD EPYC).", "rev-vdW-DF2 single point on a slab in our DFT code, with a search for lower electronic states, 3 runs (64 to 67 atoms): 19 to 368 s each on 16 vCPUs (AMD EPYC).", "r²SCAN+rVV10 single point on a slab in our DFT code, with a search for lower electronic states, 2 runs (64 to 67 atoms): 123 to 186 s each on 16 vCPUs (AMD EPYC).", "optB88-vdW single point on a slab in our DFT code, with a search for lower electronic states, 2 runs (64 to 67 atoms): 37 to 57 s each on 16 vCPUs (AMD EPYC).", "RPBE single point on a slab in our DFT code, with a search for lower electronic states, 2 runs (64 to 67 atoms): 32 to 55 s each on 16 vCPUs (AMD EPYC).", "searches for saddles and their ends with a learned potential, and not DFT (67 atoms): 7 s on one shared H100.", "rev-vdW-DF2 force constants of an adsorbate by finite differences in our DFT code (67 atoms): 367 s on 16 vCPUs (AMD EPYC)."]}